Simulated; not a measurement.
{"material": "amorphous Ga₀.₇Al₀.₃O₁.₅ on 4H-SiC", "family": "amorphous insulators on GaN and silicon carbide", "design": {"channel": "4H-SiC", "host": "Ga", "guest": "Al", "share": 0.3, "nitrogen": 0}, "what": "band alignment of amorphous Ga₀.₇Al₀.₃O₁.₅ on 4H-SiC(0001)", "method": "The line-up is the mean of 10 stacks in r²SCAN, and the insulator's edges are the median of 6 vibrating cells in dielectric-dependent PBE0. All were quenched with the learned potential PET-MAD. The channel's edges are HSE06's, with spin–orbit coupling. The code is our DFT code, but for the channel's lattice and spin–orbit shift and the permittivity, which are VASP's. The interfaces are abrupt, with no interlayer. A stack has a gap if r²SCAN gives it over 0.3 eV at its one k-point. The others are averaged in, and the barriers are unsound if they are the majority. The optical permittivity is from r²SCAN in VASP.", "check_against_measurements": {"summary": "Barriers for holes were compared with 18 photoemission values from three groups, mostly of simple oxides on GaN. A change of insulator within one group's values was 0.63 eV off, against 1.03 eV for predicting no change, but among the metal oxides alone it was hardly better than predicting no change. Barriers for electrons failed the same check (1.6 eV off, no better than no change), and oxynitrides, the interface's own dipole and the other properties are unchecked.", "properties": {"barrier for holes": {"bar": "missed, with an error in a change of 0.63 eV, where 0.5 was allowed and predicting no change gives 1.03", "least_change_taken_as_resolved": "0.65 eV"}}, "failed": {"barrier for electrons": "an error in a change of 1.63 eV, against a bar of 0.50 and 1.60 for predicting no change"}}, "known_limit": "Against 12 measured cases on GaN and SiC, ten of this method's conduction edges were within about 0.8 eV, as often high as low. MgO's was about 3 eV too low, and that of an oxide of Al and Ti 1.5 eV too high. So a change in the barrier for electrons between insulators was no better than predicting none.", "caveats": ["By our own rule, a cell is partly crystallised if its cations' strongest Bragg peak is over half a perfect crystal's. Glassy ones have 0.15 to 0.4 of it, and some lie between.", "The hybrid's gaps of these glasses can miss those of real films by about 2 eV either way. Silica's is 9.9 eV against a measured 8.9 (Afanas'ev and Stesmans, 2000), and MgO's barriers on GaN are 2.3 eV for holes and 0.1 for electrons, against a measured 1.2 and 2.8 (Supardan and colleagues, 2019)."], "percent_of_stacks_with_a_gap": 100.0, "channel_gap_ev": 3.137, "values": {"electron_barrier_ev": -0.506, "hole_barrier_ev": 2.746, "insulator_gap_ev": 5.378, "density_g_cm3": 4.323, "optical_permittivity": 3.113}, "standard_errors_of_sampling": {"electron_barrier_ev": 0.143, "hole_barrier_ev": 0.14, "insulator_gap_ev": 0.1, "density_g_cm3": 0.095, "optical_permittivity": 0.06}, "partly_crystallised_but_counted_with_the_rest": {"stacks": "0 of 10", "cells_of_the_glass": "0 of 6"}, "definitions": "The barrier for holes is the channel's valence edge less the insulator's, and that for electrons is the insulator's conduction edge less the channel's. By our own rule, the glass's valence edge passes over one filled level for every 20 anions, which in oxides usually puts it 0.2 to 0.7 eV under the highest, and with nitrogen can put it further. Its conduction edge passes over up to as many empty levels that are spread over fewer than ten atoms.", "run_times": ["r²SCAN and HSE06 on the channel's crystal in our DFT code (8 atoms): 8 s on 16 vCPUs (Intel Xeon).", "melt, quench and vibrations of the glass with PET-MAD, 6 runs (125 atoms): 1,262 to 3,240 s each on 4 vCPUs (AMD EPYC, Intel Xeon).", "r²SCAN relaxation of the glass in our DFT code, 6 runs (125 atoms): 113 to 561 s each on 16 vCPUs (AMD EPYC, Intel Xeon).", "levels of the glass in our DFT code, once with HSE06 and twice with dielectric-dependent PBE0, 6 runs (125 atoms): 274 to 1,217 s each on 16 vCPUs (AMD EPYC, Intel Xeon).", "melt and quench of the insulator on the channel with PET-MAD, 10 runs (295 atoms): 711 to 2,406 s each on 16 vCPUs (AMD EPYC, Intel Xeon).", "r²SCAN relaxation of the stack in our DFT code, 10 runs (391 atoms): 195 to 609 s each on 16 vCPUs (AMD EPYC, Intel Xeon)."]}